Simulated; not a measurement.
{"formula": "Li6AsS5I", "space_group": "Cc", "property": "large polarons", "method": {"name": "r²SCAN, by Fröhlich's model and Feynman's solution of it, from the band masses, the Born charges and the vibrations at Γ", "program": "dft", "known_error": "In our tests on six simple semiconductors and halides, the electrons' coupling lay within 20% of the value that follows from measurements in five (listed by Devreese, arXiv:cond-mat/0004497) and was half of it in CuCl (whose measured phonon we took from memory), and holes, edges of d or f bands and compounds of Pb, Bi or Po weren't tested."}, "notes": ["Spin–orbit coupling is left out. Where an edge is made of the levels of As or I, other than s levels, it can change that carrier's mass severalfold, and the other values change with the mass.", "Masses are in electron masses, at the polar phonons' energy from each band edge, and α is the Fröhlich coupling. The model leaves out short-range forces, which can trap a carrier whatever its α.", "The remaining notes are on the crystal's structure and ground state.", "The gap in r²SCAN is typically 20 to 30% too narrow, by our tests.", "With spin–orbit coupling a gap in r²SCAN is usually too narrow, so it needn't be nearer the real one than the gap without."], "caution": "The crystal's structure or ground state is in some doubt; see the notes after the results.", "structure": {"cell": {"a": 12.545, "b": 7.163, "c": 12.637, "beta": 108.96}, "sites": [["Li", "4a", 0, 0.0018, 0], ["Li", "4a", 0.0149, 0.4807, 0.4997], ["Li", "4a", 0.0173, 0.333, 0.2], ["Li", "4a", 0.1866, 0.249, 0.9214], ["Li", "4a", 0.2069, 0.01, 0.6928], ["Li", "4a", 0.2886, 0.4183, 0.1873], ["As", "4a", 0.2501, 0.2443, 0.4528], ["S", "4a", 0.067, 0.2352, 0.3941], ["S", "4a", 0.1232, 0.2519, 0.0802], ["S", "4a", 0.3036, 0.4925, 0.3855], ["S", "4a", 0.3125, 0.0025, 0.8926], ["S", "4a", 0.314, 0.2533, 0.6343], ["I", "4a", 0.0063, 0.2505, 0.6951]], "relaxed_in": "r²SCAN", "starting_structure": "a calculated one from the Materials Cloud three-dimensional crystals database, as copied in the data set Massive Atomic Diversity"}, "values": {"electron_frohlich_coupling": 1.37, "electron_polaron_binding_meV": 54, "electron_polaron_mass_m_e": 0.44, "hole_frohlich_coupling": 2.9, "hole_polaron_binding_meV": 117, "hole_polaron_mass_m_e": 3.4, "mean_longitudinal_polar_phonon_meV": 39}, "ground_state": {"method": "r²SCAN", "program": "dft", "energy_above_hull_meV_per_atom": 0, "magnetic_order": "none"}, "notes_on_the_results": {"notes": ["ε∞ is 3.98 and ε₀ is 7.73, and 1/ε∞ − 1/ε₀, as a mean over directions, is 0.121. The longitudinal polar modes that screen most lie between 17 and 59 meV. One mean stands for them only roughly.", "Electrons, at Γ: the conductivity mass is 0.34, and α uses ⟨√m⟩² = 0.34. Summed over the polar modes, α is 1.37, and with a mean phonon of 39 meV the length √(ħ/2mω) is 17.0 Å. The polaron is bound by 54.0 meV, and its mass is 0.44.", "Holes, at Γ: the conductivity mass is 1.8, and α uses ⟨√m⟩² = 1.5, over 2 bands. Summed over the polar modes, α is 2.90, and with a mean phonon of 39 meV the length √(ħ/2mω) is 8.0 Å. The polaron is bound by 117 meV, and its mass is 3.4. The bands' mixing, which is left out, would make the polaron heavier. By direction and band, the masses run from about 0.42 to 2.9 or more, so one mass stands for them only roughly.", "Each band within 0.12 eV of an edge is calculated out to 0.4 Å⁻¹ from it, and interpolated smoothly between the calculated directions. The conductivity mass is from the carriers' mean squared speed in those bands, by Boltzmann's weights. Their kT is set to two fifths of the phonons' energy, so that a parabolic band's current would be carried at that energy.", "For the coupling and the range of masses, a band is taken as a parabola in each direction, which understates α and the polaron's mass where it flattens further out. Where it doesn't reach the phonons' energy, the parabola is fitted where it comes nearest to that, and is rough. In the coupling, a split-off band counts by its Boltzmann factor at 300 K, or is left out if it's over 0.04 eV away and flat in some direction. A polaron's mass is the conductivity mass times the factor that Feynman's whole solution gives for the ellipsoid that best fits its band.", "The remaining notes are on the crystal's structure and ground state.", "The competing phase LiI in space group P6_3mc has its ions in tetrahedra, and isn't the usual form, which is rock salt."]}, "run_times": {"this_property": ["r²SCAN DFPT Γ-point phonons, permittivity and Born charges with their ground state (26 atoms, 32 k-points, further k-points of its own for the field's response): 2.9 min on 16 vCPUs (Intel Xeon).", "r²SCAN single point with band energies (26 atoms, 24 k-points, bands at 105 k-points): 59 s on 16 vCPUs (Intel Xeon).", "Together these used 62 vCPU-minutes."]}}